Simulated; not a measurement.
{"formula": "VPd4Ag", "space_group": "Pmmm", "property": "plasma frequency and Fermi velocity", "method": {"name": "r²SCAN", "program": "The DFT code and BoltzTraP2 26.3.1", "known_error": "In our tests on 28 metals, its plasma frequencies missed the measured ones by 13% in the median and were mostly too high, most of all in the magnets Fe and FeSn, at 1.7 and 2.6 times the measured."}, "notes": ["BoltzTraP2 interpolated the bands from 11250 irreducible k-points. The sums over the Fermi surface are at 300 K, without spin–orbit coupling. The plasma frequency is Drude's, unscreened. All electrons are taken to have one mean free path λ, which isn't calculated. Correlations that make electrons heavier are left out.", "These are the figures of the magnetic order that is given, and can change much with that order.", "The remaining notes are on the crystal's structure and ground state.", "r²SCAN can give a metal moments that are too large, or that the real one lacks, and can choose the wrong order."], "values": {"plasma_frequency_eV": 3.31, "rms_fermi_velocity_1e5_m_per_s": 3.22, "resistivity_times_mean_free_path_1e-16_ohm_m2": 16.0, "lowest_plasma_frequency_eV": 2.73, "highest_plasma_frequency_eV": 4.13, "resistivity_times_mean_free_path_along_best_axis_1e-16_ohm_m2": 12.3, "resistivity_times_mean_free_path_along_worst_axis_1e-16_ohm_m2": 19.5}, "structure": {"cell": {"a": 2.774, "b": 3.916, "c": 8.306}, "sites": [["V", "1a", 0, 0, 0], ["Pd", "2q", 0, 0, 0.3224], ["Pd", "2t", 0.5, 0.5, 0.1589], ["Ag", "1h", 0.5, 0.5, 0.5]], "relaxed_in": "r²SCAN", "starting_structure": "a calculated one from the Alexandria database"}, "ground_state": {"method": "r²SCAN", "program": "dft", "energy_above_hull_meV_per_atom": 31, "magnetic_order": "antiferromagnetic"}, "notes_on_the_results": {"notes": ["The plasma frequency is 4.13 eV along a, 2.89 along c and 2.73 along b, with a root mean square of 3.31. On their own k-mesh, these sums have 0.61 states per eV and atom at the Fermi level.", "The resistivity times λ is 12.3 × 10⁻¹⁶ Ω m² along a, 18.4 along c and 19.5 along b, with a harmonic mean of 16.0."]}, "run_times": {"this_property": ["r²SCAN single point with band energies, 52 runs (12 atoms, 648 k-points, spin-polarised): from 36 s (bands at 243 k-points) to 68 s (bands at 388 k-points) on 16 vCPUs, summing to 44 min.", "BoltzTraP2, band interpolation and Boltzmann transport, 4 runs (12 atoms): from 4 s (16 bands, 78 irreducible k-points) to 21 s (18 bands, 1,409 irreducible k-points) on 4 vCPUs (Intel Xeon), summing to 40 s.", "BoltzTraP2, band interpolation and Boltzmann transport, 2 runs (12 atoms, 18 bands): 67 s (3,985 irreducible k-points) and 7.1 min (11,250 irreducible k-points) on 32 vCPUs (AMD EPYC).", "Together these used 16 vCPU-hours."]}}